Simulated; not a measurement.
{"formula": "CeB6", "space_group": "Pm-3m", "property": "the elastic constants, and the bulk, shear and Young's moduli", "method": {"name": "small strains, starting from the crystal as relaxed in MS2", "program": "VASP 6.6.1", "run_in": "MS2", "as_run": ["VASP strained the relaxed crystal, in MS2."], "in_general": "The cell is strained slightly along each independent direction, its atoms are relaxed, and the elastic constants are read from the stresses, in the ground state's own method and magnetic order. The moduli are Hill's means for a dense polycrystal at 0 K. They say how a perfect crystal gives at first, and nothing of when it yields or breaks. Our DFT code, VASP or ABINIT gives the forces and stresses, and our own scripts fit the constants to them. Outside our DFT code they also relax the atoms, and they correct VASP's stress for its cutoff."}, "notes": ["VASP strained the relaxed crystal, in MS2."], "caution": "Some of these results are doubtful; see the notes after them.", "structure": {"cell": {"a": 4.114}, "sites": [["Ce", "1a", 0, 0, 0], ["B", "6f", 0.1993, 0.5, 0.5]], "relaxed_in": "MS2", "starting_structure": "a measured one from the Crystallography Open Database"}, "values": {"bulk_modulus_in_GPa": null, "shear_modulus_in_GPa": null, "Young's_modulus_in_GPa": null}, "notes_on_the_results": {"notes": ["Stiffness: no reliable result. A strained cell lies 3.3 meV per atom lower than it would if its stress were linear in the strain, so the stresses give no reliable elastic constants. That can happen where a strain lets an open shell's orbitals or spins settle into another state, or where the crystal is near an instability.", "A linear fit to the stresses all the same gives, in GPa, C₁₁ = 501, C₁₂ = 19.1, C₄₄ = 85.6 (atoms relaxed under strains of about 2%, averaged over magnetic domains). Hill's mean of those gives a bulk modulus of 180 GPa and a shear modulus of 132 GPa. These numbers may be far off, and don't count as results."]}, "run_times": {"this_calculation": ["The learned potential PET-OMat, finite-difference Hessian to precondition DFT's relaxation, 5 runs (14 atoms): 11 s each on 4 vCPUs (AMD EPYC), summing to 55 s.", "VASP, MS2 relaxation in a fixed cell for the elastic constants, 4 runs (14 atoms, 1,400 k-points, spin-polarised, 3 steps): 16 min to 4.8 h each on 32 vCPUs, summing to 11 h.", "VASP, MS2 relaxation in a fixed cell for the elastic constants (14 atoms, 1,400 k-points, spin-polarised, 2 steps): 22 min on 16 vCPUs (AMD EPYC).", "Together these used 355 vCPU-hours."]}}